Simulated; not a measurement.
{"formula": "Pt2RhO6", "space_group": "C2/m", "property": "magnetic ground state among collinear orders", "method": {"name": "r²SCAN+rVV10", "program": "dft", "known_error": "On insulators without a U in our tests, it told rightly whether a magnet has a net moment or is an antiferromagnet in 124 of 135, missed measured ordered moments by 0.4 μB on average, and gave an order to 9 of 22 that really have none. Its competing phases and elements may have used any of our builds. Put on one zero, their energies agreed within 0.13 meV per atom in nine of ten, but about one magnetic run in fifty ended in another state."}, "notes": ["The moments are spins alone, and a site's is that within a sphere whose radius is about 0.4 of its atom's shortest bond. That holds only a third to three quarters of a 4d or 5d ion's spin.", "The values with spin–orbit coupling rest on a further run, with no atom moved and the spins started along c. All the others leave it out.", "Without a U, the gap in r²SCAN+rVV10 of a compound with moments on an open d shell can be several times too narrow.", "The magnetic orders were compared without spin–orbit coupling, which is strong on Rh, and can change which is lowest."], "caution": "Some of these results are doubtful; see the notes after them.", "values": {"magnetic_order": "antiferromagnetic", "kind_of_order_is_decided_in_this_method": true, "net_moment_μB_per_formula_unit": 0.0, "site_moments_μB": {"Rh": [0.32, -0.32]}, "with_spin_orbit": {"sizes_of_spin_moments_μB": {"Rh": 0.31}}, "without_it_on_the_same_k_points": {"sizes_of_spin_moments_μB": {"Rh": 0.32}}, "list_of_orders": [{"order": "the ground state's order (spins opposed in all of the Rh–Rh pairs at 3.10 Å and none at 5.50 Å)", "energy_meV_per_magnetic_atom": -22}, {"order": "spins opposed in all of the Rh–Rh pairs at 3.10 Å and all at 5.50 Å", "energy_meV_per_magnetic_atom": -21}, {"order": "no moments", "energy_meV_per_magnetic_atom": 0}]}, "structure": {"cell": {"a": 12.315, "b": 3.095, "c": 5.501, "beta": 92.63}, "sites": [["Pt", "4i", 0.3335, 0, 0.6685], ["Rh", "2a", 0, 0, 0], ["O", "4i", 0.1604, 0, 0.0968], ["O", "4i", 0.1724, 0, 0.5687], ["O", "4i", 0.4914, 0, 0.7695]], "relaxed_in": "r²SCAN+rVV10", "starting_structure": "a calculated one from the Alexandria database"}, "ground_state": {"method": "r²SCAN+rVV10", "program": "dft", "energy_above_hull_meV_per_atom": 129}, "notes_on_the_results": {"notes": ["By their coarse meshes of k-points, the list's energies can be several meV off.", "Spins are opposed in all of the Rh–Rh pairs at 3.10 Å. The spins form alternating (110) layers, 3.0 Å apart.", "This is the lowest state found from 14 collinear starts. The list's distances and energies, per Rh, are from rougher runs with fewer k-points, on the structure relaxed from parallel spins. With the two compared states relaxed and with the full k-points, this state lies 21 meV per Rh below the state without moments."]}}